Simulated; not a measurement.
{"formula": "La3Ga4Al2", "space_group": "C2/m", "property": "surface energy and work function", "of": {"face": "(2 0 -1)", "termination": "Ga, with La at 0.26 Å beneath it as cut"}, "method": {"name": "r²SCAN on a slab", "program": "dft", "known_error": "In our r²SCAN tests, work functions were 0.2 eV too low on average and up to 0.7 (37 faces of 16 crystals), and five elements' mean surface energies within 21% of measurement; compounds' are untested."}, "notes": ["The surface stress is rough: in our test on one face of a metal, it went from 0.8 to 1.9 N/m with the mesh and the thickness.", "The cut breaks 18.9 La–Ga (3.32 to 3.40 Å), 7.1 Ga–Ga (2.50 Å) and 4.7 La–Al (3.35 Å) bonds per nm², for the two new faces together.", "The slab is bare and stoichiometric. A learned potential (PET-OMat) chose its cut and starting positions, from which r²SCAN relaxed it. A reconstruction may have been missed, and no other thickness was tried."], "values": {"surface_energy_J_per_m2": 1.29, "work_function_eV": 3.8, "tensile_surface_stress_averaged_over_directions_N_per_m": 1.0, "outer_atoms_move_out_from_slab_middle_A": {"Ga": -0.01}}, "structure": {"cell": {"a": 11.728, "b": 4.335, "c": 8.761, "beta": 98.96}, "sites": [["La", "2a", 0, 0, 0], ["La", "4i", 0.3347, 0, 0.332], ["Ga", "4i", 0.0581, 0, 0.3922], ["Ga", "4i", 0.2809, 0, 0.9481], ["Al", "4i", 0.389, 0, 0.7222]], "relaxed_in": "r²SCAN", "starting_structure": "a calculated one from the Alexandria database", "slab": {"atoms": 27, "thickness_A": 15.6, "surface_cell": {"a": 4.33, "b": 9.99, "gamma": 77.5}}}, "ground_state": {"method": "r²SCAN", "program": "dft", "energy_above_hull_meV_per_atom": 2, "magnetic_order": "none"}, "run_times": {"this_property": ["The learned potential PET-OMat, first guess at the structure, which DFT may not use (9 atoms): 7 s on 4 vCPUs (Intel Xeon).", "The learned potential PET-OMat, screening and relaxations of candidate slabs, 3 runs (at most 112 atoms): from 47 s (1 face) to 5.3 min (15 faces) on 16 vCPUs (AMD EPYC), summing to 6.9 min.", "r²SCAN relaxation in a fixed cell, 4 runs (cell with vacuum): from 18 s (18 atoms, 81 k-points, 5 steps) to 2.6 min (54 atoms, 27 k-points, 6 steps) on 16 vCPUs, summing to 5.8 min.", "r²SCAN single point, 8 runs: from 24 s (9 atoms, 1,352 k-points) to 2.6 min (54 atoms, 52 k-points, cell with vacuum) on 16 vCPUs, summing to 8.4 min.", "Together these used 5.6 vCPU-hours.", "These runs were for 4 cuts of its faces together."]}}